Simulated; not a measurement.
{"formula": "Zr2RuAl3", "space_group": "P6_3/mmc", "property": "magnetic moments under pressure", "method": {"name": "r²SCAN, from cells of slightly less and more volume with the shape and atoms relaxed, at 0 K", "program": "dft", "known_error": "In our tests of r²SCAN on three strongly magnetic metals, the net moment's fall with pressure was within 12% of the measured one in two of them, but three times too small in YFe₂, and in 29 crystals whose d ln m/d ln V was 1 or more, another meta-GGA found no magnetic order in half, and typically differed by a factor of two in the rest."}, "caution": "The crystal's structure or ground state is in some doubt; see the notes after the results.", "structure": {"cell": {"a": 5.289, "c": 8.471}, "sites": [["Zr", "4f", "1/3", "2/3", 0.0565], ["Ru", "2a", 0, 0, 0], ["Al", "6h", 0.8341, 0.6682, 0.25]], "relaxed_in": "r²SCAN", "starting_structure": "a calculated one, made by putting other elements into a structure from the Materials Project or the Crystallography Open Database and relaxing it with the learned potential PET-OMat"}, "values": {"log_moment_slope_with_log_volume": 1.48, "hydrostatic_bulk_modulus_GPa": 145}, "ground_state": {"method": "r²SCAN", "program": "dft", "energy_above_hull_meV_per_atom": 3, "magnetic_order": "ferromagnetic"}, "notes_on_the_results": {"notes": ["With 2% less and more volume (steps of 0.02 in ln V), and the shape and atoms relaxed, in the same magnetic order, the pressure changes by +3.01 and −2.78 GPa, which is a bulk modulus of 145 GPa. Each 1% of volume changes a by 0.36% and c by 0.29%.", "The integral of the spin density's size, which is 0.11 μB per atom, changes by −2.88% when squeezed and by +3.05% when stretched, so d ln m/d ln V is 1.48. The net moment changes by −0.010 and +0.011 μB per formula unit.", "The remaining notes are on the crystal's structure and ground state.", "DFT often gives a metal weak moments that the real one lacks, so this one's may not be real."]}, "run_times": {"this_property": ["r²SCAN relaxation in a fixed cell, 2 runs (12 atoms, 600 k-points, spin-polarised, 3 steps): 4 s each on one H100 GPU.", "r²SCAN relaxation in a fixed cell, 3 runs (12 atoms, 600 k-points, spin-polarised): from 14 s (3 steps) to 51 s (2 steps) on 16 vCPUs, summing to 1.9 min.", "Together these used 31 vCPU-minutes and 8 s of an H100."]}}